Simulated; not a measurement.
{"material": "CoSn₂ on β-Ga₂O₃(100)", "family": "contacts to zinc oxide and gallium oxide", "design": {"semiconductor": "beta-Ga2O3", "face": "(100)", "contact": "CoSn2"}, "name": "CoSn₂ on β-Ga₂O₃(100)", "semiconductor": "beta-Ga2O3", "semiconductor_face": "(100)", "contact": "CoSn2", "contact_structure": "relaxed from COD 1524261", "contact_space_group": "I4/mcm", "spin": "none, so any magnetic order is left out", "terminating_element": null, "segregated_element": null, "method": "Periodic cells of alternating semiconductor and contact, each with two interfaces and its own orientation of the contact, which takes the strain. The learned potential PET-MAD chose each cell's endings and arrangement. The DFT code then relaxed all but the semiconductor's middle in r²SCAN (PAW, 480 eV). A barrier joins r²SCAN's Fermi level to the bulk's HSE06 band edges through the electrostatic potential in that middle. It and the interface energy are means of the cell's two interfaces. The interface energy is against the bulk semiconductor and the strained contact, whose strain energy is the learned potential's, at the chemical potentials given, which are in the middle of any range that is left free, and against the pure element for any added atoms. That with no reservoir has each cell at the potentials that favour it least, of those that the two crystals allow. A relaxation has settled once its forces are under 0.12 eV/Å and the next step promises under 0.03 eV, or once they are under 0.35 eV/Å and two steps have gained under 0.03 eV.", "check_against_measurements": {"summary": "This method failed its comparison with measurements on such contacts. Against published electron barriers of 28 contacts on ZnO and β-Ga₂O₃, it was 0.57 eV off (root mean square), and 0.28 eV too low on average. The difference between two contacts was 0.75 eV off, which is worse than the 0.25 eV of predicting none, as it makes barriers vary with the metal far more than measured ones do. Compounds and interface energies are unchecked. That comparison came before the search was made to favour stoichiometric faces, and a rerun of most of its cases was still worse than predicting none. The calculated gaps of ZnO and β-Ga₂O₃ are only 2.50 and 4.19 eV, against a measured 3.35 (as quoted in Allen's thesis, University of Canterbury, 2008) and 4.88 (as quoted by Mock et al., Physical Review B 96, 245205, 2017), so hole barriers are probably too low. So these values are this method's, and aren't known to be a real contact's.", "properties": {}}, "notes": ["every interface is clean and at 0 K; the search lets the outer 3 to 4 Å of each crystal mix, which for a reactive metal can take up most or all of the contact, as that may be only 11 Å thick", "the search is short and can miss the lowest arrangement, and the barriers have no image lowering or band bending", "the k-mesh is shifted to leave out the zone's centre, so states at a band's very edge aren't sampled; a negative barrier means that the Fermi level lies in the band, and its size is rough", "in choosing the cells, any more or less O than a stoichiometric face has was priced at whichever end of the semiconductor's range of chemical potentials favours it least"], "caution": "Some of these results are doubtful; see the notes after them.", "electron_barrier_eV": 0.88, "hole_barrier_eV": 3.3, "hse06_band_gap_eV": 4.19, "interface_energy_J_per_m2": 0.95, "interface_energy_with_no_reservoir_J_per_m2": 0.95, "values_are": "means over the cells", "cells_without_a_result": 0, "barrier_standard_error_eV": 0.14, "barrier_standard_error_is": "from the 0.27 eV by which such a contact's cells usually scatter", "chemical_potentials_against_the_elements_eV": {"Ga": -2.62, "O": -1.73, "Co": 0.03, "Sn": 0.03}, "cells": [{"contact_face": "(100)", "contact_strains_percent": [6.5, -3.3], "area_angstrom2": 70.6, "formula": "Co16Ga64O96Sn40", "electron_barrier_eV": 0.96, "hole_barrier_eV": 3.22, "interface_energy_J_per_m2": 0.99, "k_mesh": [4, 4, 1], "largest_force_eV_per_angstrom": 0.076, "relaxation_settled": true, "thickest_mixed_layer_angstrom": 0.0, "contact_atoms": 56, "contact_atoms_over_3.6_angstrom_from_the_semiconductors": 48, "structure_from_the_learned_potential": {"lattice_angstrom": [[3.038, 5.808, 0.0], [-9.115, 5.808, 0.0], [-1.503, 4.277, 41.685]], "species": ["Sn", "Sn", "Sn", "Sn", "Co", "Co", "Co", "Co", "Sn", "Sn", "Sn", "Sn", "Sn", "Sn", "Sn", "Sn", "O", "O", "O", "O", "O", "O", "O", "O", "Ga", "Ga", "Ga", "Ga", "Ga", "Ga", "Ga", "Ga", "O", "O", "O", "O", "O", "O", "O", "O", "Ga", "Ga", "Ga", "Ga", "Ga", "Ga", "Ga", "Ga", "O", "O", "O", "O", "O", "O", "O", "O", "O", "O", "O", "O", "O", "O", "O", "O", "Ga", "Ga", "Ga", "Ga", "Ga", "Ga", "Ga", "Ga", "O", "O", "O", "O", "O", "O", "O", "O", "Ga", "Ga", "Ga", "Ga", "Ga", "Ga", "Ga", "Ga", "O", "O", "O", "O", "O", "O", "O", "O", "O", "O", "O", "O", "O", "O", "O", "O", "Ga", "Ga", "Ga", "Ga", "Ga", "Ga", "Ga", "Ga", "O", "O", "O", "O", "O", "O", "O", "O", "Ga", "Ga", "Ga", "Ga", "Ga", "Ga", "Ga", "Ga", "O", "O", "O", "O", "O", "O", "O", "O", "O", "O", "O", "O", "O", "O", "O", "O", "Ga", "Ga", "Ga", "Ga", "Ga", "Ga", "Ga", "Ga", "O", "O", "O", "O", "O", "O", "O", "O", "Ga", "Ga", "Ga", "Ga", "Ga", "Ga", "Ga", "Ga", "O", "O", "O", "O", "O", "O", "O", "O", "Sn", "Sn", "Sn", "Sn", "Sn", "Sn", "Sn", "Sn", "Co", "Co", "Co", "Co", "Sn", "Sn", "Sn", "Sn", "Sn", "Sn", "Sn", "Sn", "Co", "Co", "Co", "Co", "Sn", "Sn", "Sn", "Sn", "Sn", "Sn", "Sn", "Sn", "Co", "Co", "Co", "Co", "Sn", "Sn", "Sn", "Sn"], "cartesian_positions_angstrom": [[-5.245, 10.492, -17.102], [-3.899, 7.036, -17.099], [-0.684, 7.585, -17.11], [0.656, 4.137, -17.106], [-6.093, 5.856, -16.246], [-3.813, 4.402, -16.254], [0.744, 1.513, -16.249], [-1.536, 2.954, -16.226], [-1.673, 5.45, -15.043], [1.638, 6.28, -15.04], [-6.224, 8.337, -15.043], [-2.916, 9.194, -15.047], [-7.698, 5.731, -14.003], [-4.485, 5.99, -13.995], [0.076, 3.077, -14.029], [-3.137, 2.855, -14.029], [-1.515, 1.676, -11.011], [-7.578, 7.484, -11.013], [-1.536, 7.491, -10.997], [-4.558, 7.494, -10.996], [-1.524, 4.212, -10.987], [-4.573, 4.216, -10.988], [1.534, 4.205, -10.974], [-4.556, 10.013, -10.972], [-3.043, 2.938, -10.741], [0.002, 2.947, -10.741], [-6.074, 8.754, -10.7], [-3.041, 8.749, -10.7], [1.524, 5.855, -10.08], [-1.521, 5.853, -10.08], [-4.559, 5.856, -10.074], [-7.592, 5.855, -10.075], [0.001, 5.868, -9.039], [-3.04, 5.869, -9.032], [0.004, 0.061, -9.032], [-6.076, 5.87, -9.028], [0.004, 2.911, -8.845], [-3.04, 2.915, -8.845], [-6.075, 8.717, -8.819], [-3.04, 8.723, -8.818], [-1.518, 2.946, -7.814], [1.513, 2.947, -7.798], [-4.551, 2.946, -7.798], [-4.558, 8.756, -7.784], [-0.0, 5.767, -7.063], [-3.037, 5.763, -7.059], [3.036, 5.768, -7.059], [-6.076, 5.764, -7.056], [-1.517, 4.564, -6.979], [1.518, 4.568, -6.972], [-4.555, 4.565, -6.968], [-4.558, 10.377, -6.962], [-1.519, 1.348, -6.882], [-1.516, 7.151, -6.878], [-7.598, 7.154, -6.876], [-4.557, 7.149, -6.873], [-3.035, 5.965, -5.054], [0.001, 5.965, -5.056], [-6.076, 5.966, -5.053], [-0.002, 0.158, -5.053], [-3.038, 8.578, -4.931], [-3.038, 2.77, -4.931], [-6.076, 8.578, -4.931], [0.0, 2.77, -4.931], [-1.519, 7.369, -4.864], [-1.519, 1.561, -4.864], [-4.557, 7.369, -4.864], [-7.596, 7.369, -4.864], [-3.038, 4.38, -4.054], [0.0, 4.38, -4.054], [-6.076, 4.38, -4.054], [-6.076, 10.188, -4.054], [-1.519, 4.423, -3.02], [1.519, 4.423, -3.02], [-4.557, 4.423, -3.02], [-4.557, 10.231, -3.02], [-1.519, 7.234, -2.931], [-1.519, 1.426, -2.931], [-4.557, 7.234, -2.931], [-7.596, 7.234, -2.931], [0.0, 7.276, -1.897], [0.0, 1.469, -1.897], [-3.038, 7.276, -1.897], [-6.076, 7.276, -1.897], [-1.519, 4.288, -1.087], [1.519, 4.288, -1.087], [-4.557, 4.288, -1.087], [-4.557, 10.096, -1.087], [0.0, 3.079, -1.02], [-6.076, 8.886, -1.02], [-3.038, 3.079, -1.02], [-3.038, 8.886, -1.02], [0.0, 5.69, -0.913], [-6.076, 11.498, -0.913], [-3.038, 5.69, -0.913], [-6.076, 5.69, -0.913], [-1.519, 4.504, 0.913], [1.519, 4.504, 0.913], [-4.557, 4.504, 0.913], [-4.557, 10.312, 0.913], [-1.519, 7.116, 1.02], [-1.519, 1.308, 1.02], [-4.557, 7.116, 1.02], [-7.596, 7.116, 1.02], [0.0, 5.907, 1.087], [0.0, 0.099, 1.087], [-3.038, 5.907, 1.087], [-6.076, 5.907, 1.087], [-1.519, 2.918, 1.897], [1.519, 2.918, 1.897], [-4.557, 2.918, 1.897], [-4.557, 8.726, 1.897], [0.0, 2.961, 2.931], [-6.076, 8.769, 2.931], [-3.038, 2.961, 2.931], [-3.038, 8.769, 2.931], [0.0, 5.772, 3.02], [-6.076, 11.58, 3.02], [-3.038, 5.772, 3.02], [-6.076, 5.772, 3.02], [1.519, 5.814, 4.054], [-7.596, 5.814, 4.054], [-1.519, 5.814, 4.054], [-4.557, 5.814, 4.054], [0.0, 2.826, 4.864], [-6.076, 8.634, 4.864], [-3.038, 2.826, 4.864], [-3.038, 8.634, 4.864], [-7.596, 7.424, 4.931], [-4.557, 7.424, 4.931], [-1.519, 1.616, 4.931], [-1.519, 7.424, 4.931], [1.519, 4.229, 5.057], [-4.56, 10.038, 5.056], [-1.517, 4.228, 5.055], [-4.558, 4.229, 5.054], [-3.038, 8.853, 6.874], [-3.036, 3.041, 6.877], [-6.078, 8.852, 6.879], [0.001, 3.039, 6.882], [-3.038, 5.625, 6.965], [-6.079, 5.629, 6.97], [0.001, 5.626, 6.974], [-6.078, 11.438, 6.981], [-4.559, 4.43, 7.057], [-1.519, 4.428, 7.06], [-4.56, 10.239, 7.06], [1.518, 4.428, 7.063], [-3.036, 7.248, 7.785], [0.007, 7.248, 7.798], [-6.08, 7.249, 7.798], [0.002, 1.442, 7.813], [-4.554, 7.277, 8.819], [-1.519, 7.283, 8.819], [-1.52, 1.474, 8.843], [-7.591, 7.277, 8.843], [-4.558, 4.324, 9.03], [-1.523, 4.324, 9.034], [-4.556, 10.131, 9.034], [1.518, 4.323, 9.04], [-6.075, 4.34, 10.078], [-6.075, 10.148, 10.082], [-0.004, 4.34, 10.082], [-3.041, 4.342, 10.078], [-4.555, 7.254, 10.702], [-1.52, 7.25, 10.701], [-1.522, 1.442, 10.736], [-7.594, 7.256, 10.737], [-3.037, 5.992, 10.976], [-0.011, 5.989, 10.974], [-6.063, 5.981, 10.991], [0.004, 0.174, 10.987], [-3.039, 8.507, 10.995], [-6.064, 8.509, 10.998], [-3.053, 2.712, 11.012], [-0.005, 2.709, 11.012], [-7.51, 7.342, 14.06], [-1.605, 1.321, 14.065], [-6.16, 4.219, 14.038], [-2.951, 4.458, 14.039], [-1.385, 7.665, 15.085], [-4.69, 6.813, 15.089], [-5.94, 10.555, 15.084], [-0.132, 3.914, 15.083], [-2.278, 2.872, 16.285], [-6.836, 5.791, 16.287], [0.0, 1.424, 16.261], [-4.557, 4.33, 16.277], [-3.709, 8.965, 17.136], [-2.365, 5.504, 17.135], [0.85, 6.057, 17.144], [-6.926, 8.411, 17.143], [-0.617, 3.124, 18.268], [-5.173, 6.03, 18.267], [-3.939, 2.633, 18.268], [-8.495, 5.537, 18.27], [-0.757, 5.785, 19.26], [-5.313, 8.687, 19.26], [-3.037, 7.229, 19.318], [1.52, 4.324, 19.322], [-6.196, 4.08, 20.331], [-1.638, 1.175, 20.333], [-2.914, 4.582, 20.331], [-7.473, 7.487, 20.333], [-1.398, 7.486, 21.388], [-5.955, 10.388, 21.39], [-4.673, 6.985, 21.389], [-0.117, 4.082, 21.391], [-4.555, 4.33, 22.394], [0.002, 1.425, 22.398], [-6.835, 5.781, 22.457], [-2.276, 2.874, 22.458], [-6.978, 8.438, 23.451], [-2.417, 5.536, 23.453], [-3.653, 8.934, 23.455], [0.905, 6.032, 23.457]]}, "structure_relaxed_in_r2scan": {"lattice_angstrom": [[3.038, 5.808, 0.0], [-9.115, 5.808, 0.0], [-1.505, 4.279, 41.725]], "species": ["Sn", "Sn", "Sn", "Sn", "Co", "Co", "Co", "Co", "Sn", "Sn", "Sn", "Sn", "Sn", "Sn", "Sn", "Sn", "O", "O", "O", "O", "O", "O", "O", "O", "Ga", "Ga", "Ga", "Ga", "Ga", "Ga", "Ga", "Ga", "O", "O", "O", "O", "O", "O", "O", "O", "Ga", "Ga", "Ga", "Ga", "Ga", "Ga", "Ga", "Ga", "O", "O", "O", "O", "O", "O", "O", "O", "O", "O", "O", "O", "O", "O", "O", "O", "Ga", "Ga", "Ga", "Ga", "Ga", "Ga", "Ga", "Ga", "O", "O", "O", "O", "O", "O", "O", "O", "Ga", "Ga", "Ga", "Ga", "Ga", "Ga", "Ga", "Ga", "O", "O", "O", "O", "O", "O", "O", "O", "O", "O", "O", "O", "O", "O", "O", "O", "Ga", "Ga", "Ga", "Ga", "Ga", "Ga", "Ga", "Ga", "O", "O", "O", "O", "O", "O", "O", "O", "Ga", "Ga", "Ga", "Ga", "Ga", "Ga", "Ga", "Ga", "O", "O", "O", "O", "O", "O", "O", "O", "O", "O", "O", "O", "O", "O", "O", "O", "Ga", "Ga", "Ga", "Ga", "Ga", "Ga", "Ga", "Ga", "O", "O", "O", "O", "O", "O", "O", "O", "Ga", "Ga", "Ga", "Ga", "Ga", "Ga", "Ga", "Ga", "O", "O", "O", "O", "O", "O", "O", "O", "Sn", "Sn", "Sn", "Sn", "Sn", "Sn", "Sn", "Sn", "Co", "Co", "Co", "Co", "Sn", "Sn", "Sn", "Sn", "Sn", "Sn", "Sn", "Sn", "Co", "Co", "Co", "Co", "Sn", "Sn", "Sn", "Sn", "Sn", "Sn", "Sn", "Sn", "Co", "Co", "Co", "Co", "Sn", "Sn", "Sn", "Sn"], "cartesian_positions_angstrom": [[-5.246, 10.504, -17.128], [-3.894, 7.022, -17.128], [-0.68, 7.598, -17.138], [0.656, 4.123, -17.136], [-6.089, 5.859, -16.277], [-3.805, 4.414, -16.252], [0.743, 1.497, -16.25], [-1.531, 2.956, -16.233], [-1.644, 5.464, -15.057], [1.617, 6.259, -15.055], [-6.226, 8.348, -15.068], [-2.909, 9.177, -15.07], [-7.668, 5.753, -13.993], [-4.514, 5.963, -13.991], [0.053, 2.995, -14.007], [-3.11, 2.924, -14.004], [-1.515, 1.675, -10.969], [-7.572, 7.484, -10.967], [-1.544, 7.492, -10.962], [-4.561, 7.498, -10.953], [-1.523, 4.213, -10.945], [-4.582, 4.211, -10.943], [1.543, 4.206, -10.942], [-4.556, 10.007, -10.933], [-3.043, 2.937, -10.763], [0.005, 2.947, -10.763], [-6.074, 8.752, -10.688], [-3.043, 8.747, -10.687], [1.523, 5.854, -10.071], [-1.524, 5.855, -10.07], [-4.562, 5.855, -10.061], [-7.592, 5.853, -10.062], [0.0, 5.87, -9.016], [-3.042, 5.872, -9.007], [0.003, 0.058, -9.008], [-6.077, 5.868, -9.0], [0.005, 2.914, -8.846], [-3.043, 2.917, -8.846], [-6.074, 8.722, -8.797], [-3.042, 8.727, -8.796], [-1.519, 2.947, -7.832], [1.507, 2.95, -7.802], [-4.546, 2.948, -7.802], [-4.558, 8.759, -7.774], [-0.001, 5.764, -7.062], [-3.035, 5.759, -7.057], [3.034, 5.768, -7.056], [-6.076, 5.762, -7.051], [-1.518, 4.557, -6.965], [1.515, 4.566, -6.952], [-4.554, 4.561, -6.947], [-4.559, 10.377, -6.936], [-1.52, 1.351, -6.871], [-1.515, 7.152, -6.864], [-7.6, 7.156, -6.861], [-4.557, 7.148, -6.855], [-3.034, 5.97, -5.036], [0.0, 5.97, -5.038], [-6.077, 5.971, -5.033], [-0.004, 0.164, -5.035], [-3.038, 8.578, -4.931], [-3.038, 2.77, -4.931], [-6.076, 8.578, -4.931], [0.0, 2.77, -4.931], [-1.519, 7.369, -4.864], [-1.519, 1.561, -4.864], [-4.557, 7.369, -4.864], [-7.596, 7.369, -4.864], [-3.038, 4.38, -4.054], [0.0, 4.38, -4.054], [-6.076, 4.38, -4.054], [-6.076, 10.188, -4.054], [-1.519, 4.423, -3.02], [1.519, 4.423, -3.02], [-4.557, 4.423, -3.02], [-4.557, 10.231, -3.02], [-1.519, 7.234, -2.931], [-1.519, 1.426, -2.931], [-4.557, 7.234, -2.931], [-7.596, 7.234, -2.931], [0.0, 7.276, -1.897], [0.0, 1.469, -1.897], [-3.038, 7.276, -1.897], [-6.076, 7.276, -1.897], [-1.519, 4.288, -1.087], [1.519, 4.288, -1.087], [-4.557, 4.288, -1.087], [-4.557, 10.096, -1.087], [0.0, 3.079, -1.02], [-6.076, 8.886, -1.02], [-3.038, 3.079, -1.02], [-3.038, 8.886, -1.02], [0.0, 5.69, -0.913], [-6.076, 11.498, -0.913], [-3.038, 5.69, -0.913], [-6.076, 5.69, -0.913], [-1.519, 4.504, 0.913], [1.519, 4.504, 0.913], [-4.557, 4.504, 0.913], [-4.557, 10.312, 0.913], [-1.519, 7.116, 1.02], [-1.519, 1.308, 1.02], [-4.557, 7.116, 1.02], [-7.596, 7.116, 1.02], [0.0, 5.907, 1.087], [0.0, 0.099, 1.087], [-3.038, 5.907, 1.087], [-6.076, 5.907, 1.087], [-1.519, 2.918, 1.897], [1.519, 2.918, 1.897], [-4.557, 2.918, 1.897], [-4.557, 8.726, 1.897], [0.0, 2.961, 2.931], [-6.076, 8.769, 2.931], [-3.038, 2.961, 2.931], [-3.038, 8.769, 2.931], [0.0, 5.772, 3.02], [-6.076, 11.58, 3.02], [-3.038, 5.772, 3.02], [-6.076, 5.772, 3.02], [1.519, 5.814, 4.054], [-7.596, 5.814, 4.054], [-1.519, 5.814, 4.054], [-4.557, 5.814, 4.054], [0.0, 2.826, 4.864], [-6.076, 8.634, 4.864], [-3.038, 2.826, 4.864], [-3.038, 8.634, 4.864], [-7.596, 7.424, 4.931], [-4.557, 7.424, 4.931], [-1.519, 1.616, 4.931], [-1.519, 7.424, 4.931], [1.519, 4.224, 5.039], [-4.562, 10.033, 5.038], [-1.515, 4.223, 5.036], [-4.557, 4.223, 5.035], [-3.039, 8.854, 6.856], [-3.034, 3.04, 6.861], [-6.08, 8.851, 6.865], [0.001, 3.036, 6.871], [-3.036, 5.626, 6.937], [-6.08, 5.634, 6.948], [0.004, 5.63, 6.953], [-6.078, 11.446, 6.966], [-4.558, 4.433, 7.053], [-1.516, 4.427, 7.058], [-4.561, 10.244, 7.058], [1.52, 4.431, 7.064], [-3.038, 7.244, 7.776], [0.012, 7.245, 7.803], [-6.088, 7.247, 7.803], [-0.0, 1.441, 7.833], [-4.554, 7.276, 8.798], [-1.522, 7.28, 8.798], [-1.524, 1.473, 8.848], [-7.591, 7.278, 8.847], [-4.557, 4.326, 9.002], [-1.522, 4.329, 9.01], [-4.554, 10.131, 9.009], [1.519, 4.326, 9.018], [-6.073, 4.339, 10.063], [-6.072, 10.148, 10.072], [-0.004, 4.342, 10.073], [-3.042, 4.341, 10.064], [-4.554, 7.255, 10.689], [-1.523, 7.25, 10.69], [-1.522, 1.44, 10.764], [-7.591, 7.258, 10.764], [-3.041, 5.994, 10.934], [-0.023, 5.99, 10.943], [-6.053, 5.982, 10.945], [0.004, 0.173, 10.948], [-3.036, 8.504, 10.955], [-6.052, 8.51, 10.964], [-3.062, 2.709, 10.968], [-0.004, 2.712, 10.97], [-7.532, 7.269, 14.018], [-1.58, 1.391, 14.019], [-6.13, 4.231, 14.004], [-2.976, 4.439, 14.007], [-1.378, 7.652, 15.082], [-4.696, 6.822, 15.085], [-5.962, 10.536, 15.072], [-0.108, 3.932, 15.071], [-2.272, 2.886, 16.265], [-6.839, 5.778, 16.267], [0.001, 1.426, 16.248], [-4.556, 4.331, 16.291], [-3.712, 8.976, 17.143], [-2.36, 5.495, 17.142], [0.853, 6.068, 17.151], [-6.926, 8.401, 17.152], [-0.614, 3.129, 18.256], [-5.177, 6.035, 18.258], [-3.933, 2.627, 18.257], [-8.498, 5.532, 18.256], [-0.756, 5.785, 19.278], [-5.315, 8.686, 19.278], [-3.036, 7.234, 19.302], [1.521, 4.328, 19.329], [-6.201, 4.07, 20.348], [-1.64, 1.162, 20.354], [-2.909, 4.592, 20.347], [-7.471, 7.498, 20.355], [-1.394, 7.499, 21.385], [-5.948, 10.399, 21.392], [-4.677, 6.971, 21.385], [-0.125, 4.069, 21.392], [-4.555, 4.331, 22.41], [0.002, 1.425, 22.437], [-6.833, 5.784, 22.461], [-2.277, 2.878, 22.462], [-6.972, 8.434, 23.482], [-2.42, 5.532, 23.484], [-3.651, 8.937, 23.483], [0.899, 6.035, 23.482]]}}, {"contact_face": "(100)", "contact_strains_percent": [6.9, -3.7], "area_angstrom2": 35.3, "formula": "Co8Ga32O48Sn20", "electron_barrier_eV": 0.98, "hole_barrier_eV": 3.2, "interface_energy_J_per_m2": 0.83, "k_mesh": [6, 4, 1], "largest_force_eV_per_angstrom": 0.078, "relaxation_settled": true, "thickest_mixed_layer_angstrom": 0.0, "contact_atoms": 28, "contact_atoms_over_3.6_angstrom_from_the_semiconductors": 24, "structure_from_the_learned_potential": {"lattice_angstrom": [[0.0, 5.808, 0.0], [-6.077, 0.0, 0.0], [1.53, -1.543, 41.261]], "species": ["Sn", "Sn", "Co", "Co", "Sn", "Sn", "Sn", "Sn", "O", "O", "O", "O", "Ga", "Ga", "Ga", "Ga", "O", "O", "O", "O", "Ga", "Ga", "Ga", "Ga", "O", "O", "O", "O", "O", "O", "O", "O", "Ga", "Ga", "Ga", "Ga", "O", "O", "O", "O", "Ga", "Ga", "Ga", "Ga", "O", "O", "O", "O", "O", "O", "O", "O", "Ga", "Ga", "Ga", "Ga", "O", "O", "O", "O", "Ga", "Ga", "Ga", "Ga", "O", "O", "O", "O", "O", "O", "O", "O", "Ga", "Ga", "Ga", "Ga", "O", "O", "O", "O", "Ga", "Ga", "Ga", "Ga", "O", "O", "O", "O", "Sn", "Sn", "Sn", "Sn", "Co", "Co", "Sn", "Sn", "Sn", "Sn", "Co", "Co", "Sn", "Sn", "Sn", "Sn", "Co", "Co", "Sn", "Sn"], "cartesian_positions_angstrom": [[-0.654, 2.952, -16.966], [-2.68, 0.047, -16.952], [-4.701, 4.403, -16.033], [-4.704, 1.502, -16.032], [-0.463, 0.046, -14.848], [-2.85, 2.949, -14.842], [-5.881, 2.95, -13.927], [-3.485, 0.046, -13.863], [-1.527, 1.678, -11.007], [-4.547, 1.677, -11.009], [-1.529, 4.211, -10.983], [-4.548, 4.212, -10.985], [-0.006, 2.942, -10.739], [-3.034, 2.942, -10.706], [-1.52, 0.046, -10.081], [-4.552, 0.046, -10.074], [0.001, 0.06, -9.039], [-3.035, 0.06, -9.03], [0.001, 2.913, -8.844], [-3.038, 2.913, -8.826], [-4.561, 2.946, -7.799], [-1.514, 2.946, -7.8], [0.001, 5.766, -7.06], [-3.038, 5.764, -7.057], [-4.557, 4.566, -6.973], [-1.516, 4.566, -6.973], [-1.515, 1.344, -6.879], [-4.559, 1.345, -6.879], [-3.038, 0.157, -5.056], [0.0, 0.157, -5.056], [-3.038, 2.77, -4.931], [0.0, 2.77, -4.931], [-1.519, 1.561, -4.864], [-4.557, 1.561, -4.864], [-3.038, 4.38, -4.054], [0.0, 4.38, -4.054], [-1.519, 4.423, -3.02], [-4.557, 4.423, -3.02], [-1.519, 1.426, -2.931], [-4.557, 1.426, -2.931], [0.0, 1.469, -1.897], [-3.038, 1.469, -1.897], [-1.519, 4.288, -1.087], [-4.557, 4.288, -1.087], [0.0, 3.079, -1.02], [-3.038, 3.079, -1.02], [0.0, 5.69, -0.913], [-3.038, 5.69, -0.913], [-1.519, 4.504, 0.913], [-4.557, 4.504, 0.913], [-1.519, 1.308, 1.02], [-4.557, 1.308, 1.02], [0.0, 0.099, 1.087], [-3.038, 0.099, 1.087], [-1.519, 2.918, 1.897], [-4.557, 2.918, 1.897], [0.0, 2.961, 2.931], [-3.038, 2.961, 2.931], [0.0, 5.772, 3.02], [-3.038, 5.772, 3.02], [-4.557, 0.006, 4.054], [-1.519, 0.006, 4.054], [0.0, 2.826, 4.864], [-3.038, 2.826, 4.864], [-4.557, 1.616, 4.931], [-1.519, 1.616, 4.931], [-4.557, 4.229, 5.057], [-1.519, 4.229, 5.056], [-0.001, 3.041, 6.88], [-3.037, 3.041, 6.88], [-3.038, 5.628, 6.976], [-0.003, 5.627, 6.976], [-4.559, 4.431, 7.057], [-1.521, 4.427, 7.06], [-3.033, 1.44, 7.801], [-0.003, 1.44, 7.8], [-4.557, 1.471, 8.827], [-1.518, 1.471, 8.844], [-4.557, 4.323, 9.031], [-1.521, 4.323, 9.04], [-6.074, 4.341, 10.076], [-3.042, 4.34, 10.083], [-4.554, 1.446, 10.708], [-1.525, 1.444, 10.737], [-6.066, 0.175, 10.986], [-3.047, 0.176, 10.983], [-6.07, 2.709, 11.008], [-3.049, 2.707, 11.006], [-5.003, 4.322, 13.873], [-1.304, 1.421, 13.934], [-4.35, 1.418, 14.856], [-1.98, 4.323, 14.862], [-0.134, 2.873, 16.036], [-0.135, 5.778, 16.036], [-4.193, 4.32, 16.966], [-2.158, 1.415, 16.979], [-5.178, 1.415, 18.015], [-1.171, 4.318, 18.017], [-3.177, 2.867, 19.082], [-3.178, 5.769, 19.084], [-1.164, 1.41, 20.13], [-5.187, 4.314, 20.128], [-2.151, 4.313, 21.145], [-4.2, 1.41, 21.145], [-0.138, 5.766, 22.19], [-0.138, 2.865, 22.191], [-4.211, 4.31, 23.257], [-2.137, 1.407, 23.257]]}, "structure_relaxed_in_r2scan": {"lattice_angstrom": [[0.0, 5.808, 0.0], [-6.077, 0.0, 0.0], [1.559, -1.539, 41.16]], "species": ["Sn", "Sn", "Co", "Co", "Sn", "Sn", "Sn", "Sn", "O", "O", "O", "O", "Ga", "Ga", "Ga", "Ga", "O", "O", "O", "O", "Ga", "Ga", "Ga", "Ga", "O", "O", "O", "O", "O", "O", "O", "O", "Ga", "Ga", "Ga", "Ga", "O", "O", "O", "O", "Ga", "Ga", "Ga", "Ga", "O", "O", "O", "O", "O", "O", "O", "O", "Ga", "Ga", "Ga", "Ga", "O", "O", "O", "O", "Ga", "Ga", "Ga", "Ga", "O", "O", "O", "O", "O", "O", "O", "O", "Ga", "Ga", "Ga", "Ga", "O", "O", "O", "O", "Ga", "Ga", "Ga", "Ga", "O", "O", "O", "O", "Sn", "Sn", "Sn", "Sn", "Co", "Co", "Sn", "Sn", "Sn", "Sn", "Co", "Co", "Sn", "Sn", "Sn", "Sn", "Co", "Co", "Sn", "Sn"], "cartesian_positions_angstrom": [[-0.69, 2.953, -16.932], [-2.76, 0.05, -16.943], [-4.746, 4.393, -15.95], [-4.746, 1.515, -15.948], [-0.501, 0.05, -14.827], [-2.851, 2.954, -14.803], [-5.887, 2.955, -13.892], [-3.45, 0.051, -13.904], [-1.532, 1.677, -10.966], [-4.537, 1.673, -10.975], [-1.531, 4.208, -10.944], [-4.538, 4.211, -10.953], [-0.002, 2.94, -10.779], [-3.031, 2.94, -10.706], [-1.52, 0.044, -10.069], [-4.55, 0.044, -10.062], [0.002, 0.058, -9.014], [-3.034, 0.059, -9.0], [0.004, 2.916, -8.853], [-3.038, 2.915, -8.814], [-4.566, 2.947, -7.811], [-1.506, 2.947, -7.814], [0.001, 5.765, -7.059], [-3.036, 5.759, -7.056], [-4.56, 4.561, -6.952], [-1.514, 4.56, -6.953], [-1.514, 1.345, -6.866], [-4.561, 1.345, -6.866], [-3.036, 0.163, -5.039], [0.001, 0.165, -5.034], [-3.038, 2.77, -4.931], [0.0, 2.77, -4.931], [-1.519, 1.561, -4.864], [-4.557, 1.561, -4.864], [-3.038, 4.38, -4.054], [0.0, 4.38, -4.054], [-1.519, 4.423, -3.02], [-4.557, 4.423, -3.02], [-1.519, 1.426, -2.931], [-4.557, 1.426, -2.931], [0.0, 1.469, -1.897], [-3.038, 1.469, -1.897], [-1.519, 4.288, -1.087], [-4.557, 4.288, -1.087], [0.0, 3.079, -1.02], [-3.038, 3.079, -1.02], [0.0, 5.69, -0.913], [-3.038, 5.69, -0.913], [-1.519, 4.504, 0.913], [-4.557, 4.504, 0.913], [-1.519, 1.308, 1.02], [-4.557, 1.308, 1.02], [0.0, 0.099, 1.087], [-3.038, 0.099, 1.087], [-1.519, 2.918, 1.897], [-4.557, 2.918, 1.897], [0.0, 2.961, 2.931], [-3.038, 2.961, 2.931], [0.0, 5.772, 3.02], [-3.038, 5.772, 3.02], [-4.557, 0.006, 4.054], [-1.519, 0.006, 4.054], [0.0, 2.826, 4.864], [-3.038, 2.826, 4.864], [-4.557, 1.616, 4.931], [-1.519, 1.616, 4.931], [-4.556, 4.224, 5.04], [-1.518, 4.222, 5.036], [-0.002, 3.04, 6.868], [-3.032, 3.039, 6.868], [-3.032, 5.633, 6.956], [-0.001, 5.632, 6.955], [-4.554, 4.433, 7.059], [-1.517, 4.428, 7.062], [-3.024, 1.438, 7.817], [-0.007, 1.438, 7.814], [-4.555, 1.47, 8.818], [-1.514, 1.469, 8.855], [-4.552, 4.326, 9.005], [-1.515, 4.327, 9.018], [-6.068, 4.341, 10.066], [-3.038, 4.34, 10.073], [-4.548, 1.444, 10.71], [-1.519, 1.444, 10.781], [-6.056, 0.174, 10.956], [-3.048, 0.176, 10.949], [-6.056, 2.71, 10.979], [-3.048, 2.707, 10.971], [-4.938, 4.318, 13.942], [-1.304, 1.415, 13.926], [-4.338, 1.416, 14.843], [-1.987, 4.32, 14.867], [-0.155, 2.856, 15.987], [-0.155, 5.785, 15.988], [-4.245, 4.32, 16.983], [-2.172, 1.416, 16.971], [-5.198, 1.416, 17.998], [-1.19, 4.32, 17.993], [-3.198, 2.872, 19.021], [-3.198, 5.767, 19.021], [-1.198, 1.415, 20.108], [-5.19, 4.319, 20.112], [-2.151, 4.319, 21.09], [-4.235, 1.415, 21.094], [-0.158, 5.766, 22.18], [-0.157, 2.871, 22.181], [-4.226, 4.319, 23.209], [-2.156, 1.414, 23.203]]}}, {"contact_face": "(110)", "contact_strains_percent": [6.9, 2.1], "area_angstrom2": 52.9, "formula": "Co8Ga48O72Sn20", "electron_barrier_eV": 0.85, "hole_barrier_eV": 3.33, "interface_energy_J_per_m2": 1.03, "k_mesh": [6, 4, 1], "largest_force_eV_per_angstrom": 0.116, "relaxation_settled": true, "thickest_mixed_layer_angstrom": 0.0, "contact_atoms": 28, "contact_atoms_over_3.6_angstrom_from_the_semiconductors": 22, "structure_from_the_learned_potential": {"lattice_angstrom": [[0.0, 5.808, 0.0], [-9.115, 0.0, 0.0], [3.102, 1.407, 37.059]], "species": ["Sn", "Sn", "Sn", "Sn", "Sn", "Sn", "O", "O", "O", "O", "O", "O", "Ga", "Ga", "Ga", "Ga", "Ga", "Ga", "O", "O", "O", "O", "O", "O", "Ga", "Ga", "Ga", "Ga", "Ga", "Ga", "O", "O", "O", "O", "O", "O", "O", "O", "O", "O", "O", "O", "Ga", "Ga", "Ga", "Ga", "Ga", "Ga", "O", "O", "O", "O", "O", "O", "Ga", "Ga", "Ga", "Ga", "Ga", "Ga", "O", "O", "O", "O", "O", "O", "O", "O", "O", "O", "O", "O", "Ga", "Ga", "Ga", "Ga", "Ga", "Ga", "O", "O", "O", "O", "O", "O", "Ga", "Ga", "Ga", "Ga", "Ga", "Ga", "O", "O", "O", "O", "O", "O", "O", "O", "O", "O", "O", "O", "Ga", "Ga", "Ga", "Ga", "Ga", "Ga", "O", "O", "O", "O", "O", "O", "Ga", "Ga", "Ga", "Ga", "Ga", "Ga", "O", "O", "O", "O", "O", "O", "Sn", "Sn", "Sn", "Sn", "Sn", "Sn", "Co", "Co", "Co", "Co", "Sn", "Sn", "Sn", "Sn", "Sn", "Sn", "Sn", "Sn", "Co", "Co", "Co", "Co"], "cartesian_positions_angstrom": [[-6.1, 2.934, -15.616], [-1.541, 0.025, -15.606], [-7.688, 0.038, -14.202], [-4.515, 0.037, -14.204], [-9.054, 2.942, -14.22], [-3.152, 2.943, -14.223], [-7.586, 1.682, -11.004], [-1.518, 1.681, -10.991], [-4.565, 1.682, -11.004], [-7.59, 4.208, -10.982], [-4.565, 4.208, -10.983], [-1.52, 4.209, -10.975], [-9.116, 2.943, -10.725], [-3.038, 2.943, -10.725], [-6.077, 2.944, -10.696], [-7.592, 0.046, -10.078], [-4.558, 0.046, -10.078], [-1.518, 0.044, -10.077], [-3.04, 0.059, -9.034], [-9.111, 0.059, -9.034], [-6.075, 0.061, -9.03], [-9.111, 2.914, -8.833], [-3.042, 2.914, -8.833], [-6.076, 2.913, -8.816], [-1.519, 2.947, -7.806], [-4.552, 2.948, -7.791], [-7.599, 2.948, -7.791], [-3.037, 5.766, -7.061], [-0.001, 5.766, -7.061], [-6.076, 5.766, -7.058], [-1.518, 4.566, -6.973], [-7.596, 4.567, -6.964], [-4.556, 4.568, -6.964], [-1.518, 1.346, -6.879], [-7.596, 1.344, -6.874], [-4.557, 1.344, -6.874], [-3.036, 0.158, -5.053], [-0.001, 0.158, -5.053], [-6.076, 0.158, -5.052], [-3.038, 2.77, -4.931], [0.0, 2.77, -4.931], [-6.076, 2.77, -4.931], [-1.519, 1.561, -4.864], [-7.596, 1.561, -4.864], [-4.557, 1.561, -4.864], [-3.038, 4.38, -4.054], [0.0, 4.38, -4.054], [-6.076, 4.38, -4.054], [-1.519, 4.423, -3.02], [-7.596, 4.423, -3.02], [-4.557, 4.423, -3.02], [-1.519, 1.426, -2.931], [-7.596, 1.426, -2.931], [-4.557, 1.426, -2.931], [0.0, 1.469, -1.897], [-6.076, 1.469, -1.897], [-3.038, 1.469, -1.897], [-1.519, 4.288, -1.087], [-7.596, 4.288, -1.087], [-4.557, 4.288, -1.087], [0.0, 3.079, -1.02], [-6.076, 3.079, -1.02], [-3.038, 3.079, -1.02], [0.0, 5.69, -0.913], [-6.076, 5.69, -0.913], [-3.038, 5.69, -0.913], [-1.519, 4.504, 0.913], [-7.596, 4.504, 0.913], [-4.557, 4.504, 0.913], [-1.519, 1.308, 1.02], [-7.596, 1.308, 1.02], [-4.557, 1.308, 1.02], [0.0, 0.099, 1.087], [-6.076, 0.099, 1.087], [-3.038, 0.099, 1.087], [-1.519, 2.918, 1.897], [-7.596, 2.918, 1.897], [-4.557, 2.918, 1.897], [0.0, 2.961, 2.931], [-6.076, 2.961, 2.931], [-3.038, 2.961, 2.931], [0.0, 5.772, 3.02], [-6.076, 5.772, 3.02], [-3.038, 5.772, 3.02], [-7.596, 0.006, 4.054], [-4.557, 0.006, 4.054], [-1.519, 0.006, 4.054], [0.0, 2.826, 4.864], [-6.076, 2.826, 4.864], [-3.038, 2.826, 4.864], [-7.596, 1.616, 4.931], [-4.557, 1.616, 4.931], [-1.519, 1.616, 4.931], [-7.596, 4.228, 5.054], [-4.555, 4.229, 5.055], [-1.522, 4.229, 5.055], [-0.0, 3.042, 6.875], [-6.076, 3.042, 6.875], [-3.038, 3.041, 6.879], [-0.002, 5.627, 6.966], [-6.077, 5.627, 6.966], [-3.039, 5.628, 6.974], [-7.597, 4.429, 7.058], [-4.558, 4.429, 7.061], [-1.522, 4.429, 7.061], [-0.002, 1.439, 7.792], [-6.071, 1.439, 7.792], [-3.036, 1.44, 7.805], [-7.594, 1.471, 8.818], [-4.559, 1.471, 8.832], [-1.514, 1.47, 8.832], [-7.598, 4.323, 9.031], [-4.561, 4.322, 9.034], [-1.518, 4.323, 9.034], [-3.039, 4.34, 10.078], [-9.114, 4.34, 10.08], [-6.08, 4.339, 10.08], [-7.596, 1.443, 10.7], [-4.559, 1.442, 10.724], [-1.519, 1.443, 10.724], [-3.037, 0.178, 10.973], [-6.084, 0.176, 10.984], [-9.105, 0.176, 10.986], [-9.108, 2.704, 11.007], [-3.041, 2.701, 10.99], [-6.087, 2.704, 11.006], [-4.601, 1.445, 14.228], [-1.397, 1.44, 14.231], [-5.967, 4.347, 14.213], [-0.016, 4.349, 14.214], [-2.994, 4.347, 15.606], [-7.552, 1.438, 15.614], [-0.718, 2.896, 16.447], [-5.273, 5.802, 16.451], [-0.717, 5.804, 16.45], [-5.273, 2.897, 16.45], [-2.998, 1.442, 17.023], [-7.553, 4.343, 17.019], [-9.071, 1.443, 18.532], [-4.513, 4.345, 18.53], [-1.481, 4.345, 18.53], [-6.038, 1.442, 18.535], [-7.554, 4.34, 20.044], [-2.996, 1.438, 20.047], [-0.719, 5.799, 20.61], [-5.277, 2.898, 20.614], [-0.713, 2.898, 20.612], [-5.272, 5.798, 20.611]]}, "structure_relaxed_in_r2scan": {"lattice_angstrom": [[0.0, 5.808, 0.0], [-9.115, 0.0, 0.0], [3.099, 1.395, 36.892]], "species": ["Sn", "Sn", "Sn", "Sn", "Sn", "Sn", "O", "O", "O", "O", "O", "O", "Ga", "Ga", "Ga", "Ga", "Ga", "Ga", "O", "O", "O", "O", "O", "O", "Ga", "Ga", "Ga", "Ga", "Ga", "Ga", "O", "O", "O", "O", "O", "O", "O", "O", "O", "O", "O", "O", "Ga", "Ga", "Ga", "Ga", "Ga", "Ga", "O", "O", "O", "O", "O", "O", "Ga", "Ga", "Ga", "Ga", "Ga", "Ga", "O", "O", "O", "O", "O", "O", "O", "O", "O", "O", "O", "O", "Ga", "Ga", "Ga", "Ga", "Ga", "Ga", "O", "O", "O", "O", "O", "O", "Ga", "Ga", "Ga", "Ga", "Ga", "Ga", "O", "O", "O", "O", "O", "O", "O", "O", "O", "O", "O", "O", "Ga", "Ga", "Ga", "Ga", "Ga", "Ga", "O", "O", "O", "O", "O", "O", "Ga", "Ga", "Ga", "Ga", "Ga", "Ga", "O", "O", "O", "O", "O", "O", "Sn", "Sn", "Sn", "Sn", "Sn", "Sn", "Co", "Co", "Co", "Co", "Sn", "Sn", "Sn", "Sn", "Sn", "Sn", "Sn", "Sn", "Co", "Co", "Co", "Co"], "cartesian_positions_angstrom": [[-6.095, 2.95, -15.731], [-1.538, 0.044, -15.723], [-7.634, 0.042, -14.149], [-4.56, 0.042, -14.15], [-9.079, 2.952, -14.074], [-3.111, 2.951, -14.074], [-7.58, 1.678, -10.969], [-1.52, 1.674, -10.982], [-4.574, 1.679, -10.968], [-7.581, 4.205, -10.948], [-4.574, 4.205, -10.946], [-1.52, 4.209, -10.96], [-9.114, 2.939, -10.75], [-3.041, 2.939, -10.749], [-6.078, 2.94, -10.686], [-7.593, 0.043, -10.064], [-4.562, 0.043, -10.063], [-1.52, 0.043, -10.074], [-3.039, 0.058, -9.016], [-9.116, 0.058, -9.016], [-6.078, 0.059, -9.003], [-9.112, 2.916, -8.842], [-3.042, 2.915, -8.841], [-6.077, 2.915, -8.802], [-1.52, 2.948, -7.823], [-4.548, 2.948, -7.797], [-7.607, 2.948, -7.797], [-3.036, 5.765, -7.058], [-0.003, 5.765, -7.058], [-6.077, 5.761, -7.052], [-1.52, 4.561, -6.966], [-7.601, 4.565, -6.953], [-4.554, 4.565, -6.952], [-1.52, 1.347, -6.874], [-7.6, 1.344, -6.866], [-4.554, 1.343, -6.866], [-3.035, 0.163, -5.039], [-0.004, 0.163, -5.039], [-6.077, 0.163, -5.039], [-3.038, 2.77, -4.931], [0.0, 2.77, -4.931], [-6.076, 2.77, -4.931], [-1.519, 1.561, -4.864], [-7.596, 1.561, -4.864], [-4.557, 1.561, -4.864], [-3.038, 4.38, -4.054], [0.0, 4.38, -4.054], [-6.076, 4.38, -4.054], [-1.519, 4.423, -3.02], [-7.596, 4.423, -3.02], [-4.557, 4.423, -3.02], [-1.519, 1.426, -2.931], [-7.596, 1.426, -2.931], [-4.557, 1.426, -2.931], [0.0, 1.469, -1.897], [-6.076, 1.469, -1.897], [-3.038, 1.469, -1.897], [-1.519, 4.288, -1.087], [-7.596, 4.288, -1.087], [-4.557, 4.288, -1.087], [0.0, 3.079, -1.02], [-6.076, 3.079, -1.02], [-3.038, 3.079, -1.02], [0.0, 5.69, -0.913], [-6.076, 5.69, -0.913], [-3.038, 5.69, -0.913], [-1.519, 4.504, 0.913], [-7.596, 4.504, 0.913], [-4.557, 4.504, 0.913], [-1.519, 1.308, 1.02], [-7.596, 1.308, 1.02], [-4.557, 1.308, 1.02], [0.0, 0.099, 1.087], [-6.076, 0.099, 1.087], [-3.038, 0.099, 1.087], [-1.519, 2.918, 1.897], [-7.596, 2.918, 1.897], [-4.557, 2.918, 1.897], [0.0, 2.961, 2.931], [-6.076, 2.961, 2.931], [-3.038, 2.961, 2.931], [0.0, 5.772, 3.02], [-6.076, 5.772, 3.02], [-3.038, 5.772, 3.02], [-7.596, 0.006, 4.054], [-4.557, 0.006, 4.054], [-1.519, 0.006, 4.054], [0.0, 2.826, 4.864], [-6.076, 2.826, 4.864], [-3.038, 2.826, 4.864], [-7.596, 1.616, 4.931], [-4.557, 1.616, 4.931], [-1.519, 1.616, 4.931], [-7.595, 4.224, 5.041], [-4.554, 4.224, 5.041], [-1.522, 4.224, 5.041], [-0.003, 3.044, 6.868], [-6.073, 3.044, 6.868], [-3.038, 3.04, 6.875], [-0.004, 5.63, 6.956], [-6.072, 5.63, 6.957], [-3.038, 5.633, 6.968], [-7.596, 4.433, 7.056], [-4.555, 4.43, 7.061], [-1.521, 4.43, 7.061], [-0.009, 1.439, 7.799], [-6.067, 1.439, 7.8], [-3.038, 1.44, 7.822], [-7.596, 1.472, 8.806], [-4.56, 1.471, 8.844], [-1.516, 1.472, 8.841], [-7.594, 4.328, 9.009], [-4.556, 4.329, 9.021], [-1.519, 4.328, 9.02], [-3.037, 4.343, 10.079], [-9.111, 4.343, 10.069], [-6.079, 4.343, 10.07], [-7.595, 1.447, 10.691], [-4.558, 1.447, 10.752], [-1.517, 1.447, 10.748], [-3.037, 0.179, 10.965], [-6.09, 0.182, 10.953], [-9.1, 0.182, 10.952], [-9.1, 2.706, 10.972], [-3.036, 2.711, 10.986], [-6.09, 2.707, 10.974], [-4.58, 1.437, 14.136], [-1.424, 1.436, 14.143], [-6.016, 4.344, 14.219], [0.022, 4.346, 14.218], [-2.996, 4.344, 15.796], [-7.552, 1.437, 15.799], [-0.715, 2.877, 16.341], [-5.278, 5.81, 16.347], [-0.712, 5.811, 16.349], [-5.28, 2.876, 16.345], [-2.998, 1.44, 16.925], [-7.554, 4.342, 16.984], [-9.121, 1.441, 18.491], [-4.565, 4.342, 18.475], [-1.429, 4.342, 18.474], [-5.988, 1.44, 18.491], [-7.554, 4.343, 20.041], [-2.997, 1.441, 19.976], [-0.724, 5.781, 20.618], [-5.268, 2.907, 20.624], [-0.724, 2.907, 20.623], [-5.269, 5.782, 20.616]]}}, {"contact_face": "(101)", "contact_strains_percent": [-3.7, -7.0], "area_angstrom2": 70.6, "formula": "Co15Ga64O96Sn40", "electron_barrier_eV": 0.73, "hole_barrier_eV": 3.46, "interface_energy_J_per_m2": 0.93, "k_mesh": [4, 2, 1], "largest_force_eV_per_angstrom": 0.101, "relaxation_settled": true, "thickest_mixed_layer_angstrom": 0.0, "contact_atoms": 55, "contact_atoms_over_3.6_angstrom_from_the_semiconductors": 50, "structure_from_the_learned_potential": {"lattice_angstrom": [[-6.077, 0.0, 0.0], [-3.038, -11.616, 0.0], [-2.016, -0.42, 41.616]], "species": ["Sn", "Sn", "Sn", "Co", "Co", "Co", "Sn", "Sn", "Sn", "Sn", "Sn", "Sn", "Sn", "Sn", "O", "O", "O", "O", "O", "O", "O", "O", "Ga", "Ga", "Ga", "Ga", "Ga", "Ga", "Ga", "Ga", "O", "O", "O", "O", "O", "O", "O", "O", "Ga", "Ga", "Ga", "Ga", "Ga", "Ga", "Ga", "Ga", "O", "O", "O", "O", "O", "O", "O", "O", "O", "O", "O", "O", "O", "O", "O", "O", "Ga", "Ga", "Ga", "Ga", "Ga", "Ga", "Ga", "Ga", "O", "O", "O", "O", "O", "O", "O", "O", "Ga", "Ga", "Ga", "Ga", "Ga", "Ga", "Ga", "Ga", "O", "O", "O", "O", "O", "O", "O", "O", "O", "O", "O", "O", "O", "O", "O", "O", "Ga", "Ga", "Ga", "Ga", "Ga", "Ga", "Ga", "Ga", "O", "O", "O", "O", "O", "O", "O", "O", "Ga", "Ga", "Ga", "Ga", "Ga", "Ga", "Ga", "Ga", "O", "O", "O", "O", "O", "O", "O", "O", "O", "O", "O", "O", "O", "O", "O", "O", "Ga", "Ga", "Ga", "Ga", "Ga", "Ga", "Ga", "Ga", "O", "O", "O", "O", "O", "O", "O", "O", "Ga", "Ga", "Ga", "Ga", "Ga", "Ga", "Ga", "Ga", "O", "O", "O", "O", "O", "O", "O", "O", "Sn", "Sn", "Sn", "Sn", "Sn", "Sn", "Sn", "Sn", "Co", "Co", "Co", "Sn", "Sn", "Sn", "Sn", "Sn", "Sn", "Co", "Co", "Co", "Sn", "Sn", "Sn", "Sn", "Sn", "Sn", "Co", "Co", "Co", "Sn", "Sn", "Sn", "Sn", "Sn", "Sn", "Co", "Co", "Co", "Sn", "Sn", "Sn"], "cartesian_positions_angstrom": [[-1.831, -7.981, -16.818], [-4.864, -4.142, -16.803], [-4.9, -11.867, -16.687], [-6.835, -10.266, -16.673], [-3.819, -6.458, -16.651], [-0.718, -2.539, -16.574], [-1.885, -4.767, -15.988], [-4.861, -0.844, -15.923], [-4.839, -8.788, -15.873], [-2.307, -9.823, -14.471], [-4.968, -6.1, -14.296], [-2.372, -2.238, -14.371], [-5.526, -3.094, -13.981], [-1.978, -6.86, -13.698], [-1.521, -4.128, -11.022], [-4.551, -4.13, -11.002], [-7.591, -9.922, -11.001], [-4.56, -9.946, -11.006], [-7.606, -7.385, -11.072], [-4.559, -7.425, -10.992], [-4.549, -1.6, -10.975], [-1.52, -1.606, -10.967], [-6.078, -2.86, -10.721], [-3.055, -8.706, -10.708], [-3.037, -2.863, -10.711], [-6.066, -8.694, -10.713], [-4.557, -5.77, -10.088], [-1.521, -5.749, -10.088], [-7.589, -11.572, -10.079], [-4.555, -11.58, -10.077], [-6.081, -5.768, -9.049], [-3.036, -5.77, -9.046], [-3.033, -11.544, -9.038], [-6.074, -11.542, -9.034], [-6.077, -2.904, -8.836], [-3.035, -8.691, -8.834], [-3.035, -2.905, -8.829], [-6.083, -8.69, -8.836], [-1.516, -2.861, -7.797], [-4.557, -2.862, -7.801], [-4.56, -8.667, -7.799], [-7.597, -8.668, -7.789], [-6.078, -5.848, -7.059], [-3.039, -5.848, -7.059], [-6.075, -0.042, -7.059], [-3.038, -0.042, -7.058], [-7.596, -7.048, -6.971], [-1.517, -1.238, -6.982], [-4.558, -7.047, -6.979], [-4.556, -1.24, -6.982], [-1.518, -4.466, -6.883], [-4.558, -4.466, -6.885], [-4.557, -10.269, -6.885], [-7.595, -10.272, -6.882], [-3.038, -11.458, -5.058], [-6.075, -11.458, -5.058], [-6.075, -5.65, -5.058], [-3.038, -5.65, -5.059], [-3.038, -8.846, -4.931], [-6.076, -8.846, -4.931], [-6.076, -3.038, -4.931], [-3.038, -3.038, -4.931], [-7.596, -10.055, -4.864], [-4.557, -10.055, -4.864], [-4.557, -4.247, -4.864], [-1.519, -4.247, -4.864], [-6.076, -1.428, -4.054], [-3.038, -1.428, -4.054], [-6.076, -7.236, -4.054], [-3.038, -7.236, -4.054], [-4.557, -1.385, -3.02], [-1.519, -1.385, -3.02], [-4.557, -7.193, -3.02], [-7.596, -7.193, -3.02], [-7.596, -10.19, -2.931], [-4.557, -10.19, -2.931], [-4.557, -4.382, -2.931], [-1.519, -4.382, -2.931], [-6.076, -10.147, -1.897], [-3.038, -10.147, -1.897], [-3.038, -4.339, -1.897], [-6.076, -4.339, -1.897], [-4.557, -1.52, -1.087], [-1.519, -1.52, -1.087], [-4.557, -7.328, -1.087], [-7.596, -7.328, -1.087], [-3.038, -2.729, -1.02], [-6.076, -2.729, -1.02], [-3.038, -8.537, -1.02], [-6.076, -8.537, -1.02], [-3.038, -0.118, -0.913], [-6.076, -0.118, -0.913], [-3.038, -5.926, -0.913], [-6.076, -5.926, -0.913], [-4.557, -1.303, 0.913], [-1.519, -1.303, 0.913], [-4.557, -7.111, 0.913], [-7.596, -7.111, 0.913], [-7.596, -10.308, 1.02], [-4.557, -10.308, 1.02], [-4.557, -4.5, 1.02], [-1.519, -4.5, 1.02], [-6.076, -11.517, 1.087], [-3.038, -11.517, 1.087], [-3.038, -5.709, 1.087], [-6.076, -5.709, 1.087], [-4.557, -2.89, 1.897], [-1.519, -2.89, 1.897], [-4.557, -8.698, 1.897], [-7.596, -8.698, 1.897], [-3.038, -2.847, 2.931], [-6.076, -2.847, 2.931], [-3.038, -8.655, 2.931], [-6.076, -8.655, 2.931], [-3.038, -0.036, 3.02], [-6.076, -0.036, 3.02], [-3.038, -5.844, 3.02], [-6.076, -5.844, 3.02], [-4.557, -11.61, 4.054], [-7.596, -11.61, 4.054], [-1.519, -5.802, 4.054], [-4.557, -5.802, 4.054], [-3.038, -2.982, 4.864], [-6.076, -2.982, 4.864], [-3.038, -8.79, 4.864], [-6.076, -8.79, 4.864], [-1.519, -4.192, 4.931], [-4.557, -4.192, 4.931], [-7.596, -10.0, 4.931], [-4.557, -10.0, 4.931], [-1.519, -1.579, 5.057], [-4.557, -1.578, 5.058], [-7.596, -7.386, 5.058], [-4.557, -7.386, 5.057], [-6.075, -2.764, 6.881], [-3.038, -2.765, 6.88], [-6.076, -8.574, 6.88], [-3.039, -8.574, 6.88], [-3.039, -5.99, 6.975], [-6.077, -5.989, 6.974], [-6.078, -0.182, 6.976], [-3.039, -0.182, 6.972], [-4.559, -7.186, 7.06], [-7.597, -7.187, 7.062], [-1.521, -1.38, 7.062], [-4.558, -1.379, 7.062], [-6.074, -4.367, 7.796], [-3.034, -4.367, 7.797], [-3.038, -10.175, 7.796], [-6.075, -10.177, 7.794], [-1.515, -4.333, 8.83], [-4.554, -4.334, 8.829], [-4.558, -10.144, 8.83], [-7.594, -10.149, 8.828], [-4.56, -7.29, 9.038], [-1.522, -1.481, 9.041], [-7.596, -7.291, 9.04], [-4.556, -1.48, 9.043], [-3.041, -7.267, 10.083], [-6.078, -1.47, 10.084], [-6.076, -7.265, 10.086], [-3.038, -1.468, 10.094], [-4.554, -4.359, 10.712], [-1.517, -4.365, 10.715], [-4.557, -10.166, 10.714], [-7.6, -10.178, 10.707], [-3.042, -11.439, 10.995], [-6.072, -5.622, 10.992], [-6.071, -11.434, 10.997], [-3.035, -5.624, 10.987], [-3.039, -8.909, 11.001], [-3.038, -3.106, 11.014], [-6.082, -8.906, 11.007], [-6.076, -3.102, 11.015], [-1.381, -1.245, 13.889], [-7.365, -9.066, 13.933], [-4.299, -2.115, 14.309], [-4.256, -9.823, 14.4], [-7.34, -6.058, 14.459], [-3.797, -7.114, 15.874], [-6.862, -3.443, 15.924], [-3.896, 0.4, 15.977], [-2.779, -9.476, 16.599], [-2.726, -1.796, 16.579], [-5.818, -5.657, 16.662], [-3.876, -4.065, 16.67], [-0.796, -0.186, 16.769], [-6.874, -7.939, 16.821], [-4.816, -9.397, 18.217], [-4.809, -1.694, 18.243], [-1.813, -5.523, 18.261], [-2.774, -7.862, 18.711], [-2.784, -0.119, 18.65], [-5.822, -3.99, 18.699], [-7.836, -10.207, 18.969], [-1.763, -2.465, 18.95], [-4.788, -6.325, 18.973], [-6.831, -7.774, 20.455], [-0.761, -0.04, 20.44], [-3.797, -3.902, 20.461], [-2.787, -6.236, 20.824], [-5.826, -10.122, 20.768], [-5.831, -2.367, 20.799], [-3.792, -8.585, 21.141], [-3.796, -0.834, 21.152], [-6.838, -4.695, 21.163], [-7.826, -10.028, 22.632], [-1.764, -2.271, 22.664], [-4.799, -6.15, 22.618], [-5.811, -8.495, 22.874], [-5.821, -0.749, 22.909], [-2.789, -4.616, 22.941], [-4.847, -10.822, 23.342], [-4.814, -3.047, 23.374], [-7.866, -6.963, 23.368]]}, "structure_relaxed_in_r2scan": {"lattice_angstrom": [[-6.077, 0.0, 0.0], [-3.038, -11.616, 0.0], [-1.938, -0.326, 41.637]], "species": ["Sn", "Sn", "Sn", "Co", "Co", "Co", "Sn", "Sn", "Sn", "Sn", "Sn", "Sn", "Sn", "Sn", "O", "O", "O", "O", "O", "O", "O", "O", "Ga", "Ga", "Ga", "Ga", "Ga", "Ga", "Ga", "Ga", "O", "O", "O", "O", "O", "O", "O", "O", "Ga", "Ga", "Ga", "Ga", "Ga", "Ga", "Ga", "Ga", "O", "O", "O", "O", "O", "O", "O", "O", "O", "O", "O", "O", "O", "O", "O", "O", "Ga", "Ga", "Ga", "Ga", "Ga", "Ga", "Ga", "Ga", "O", "O", "O", "O", "O", "O", "O", "O", "Ga", "Ga", "Ga", "Ga", "Ga", "Ga", "Ga", "Ga", "O", "O", "O", "O", "O", "O", "O", "O", "O", "O", "O", "O", "O", "O", "O", "O", "Ga", "Ga", "Ga", "Ga", "Ga", "Ga", "Ga", "Ga", "O", "O", "O", "O", "O", "O", "O", "O", "Ga", "Ga", "Ga", "Ga", "Ga", "Ga", "Ga", "Ga", "O", "O", "O", "O", "O", "O", "O", "O", "O", "O", "O", "O", "O", "O", "O", "O", "Ga", "Ga", "Ga", "Ga", "Ga", "Ga", "Ga", "Ga", "O", "O", "O", "O", "O", "O", "O", "O", "Ga", "Ga", "Ga", "Ga", "Ga", "Ga", "Ga", "Ga", "O", "O", "O", "O", "O", "O", "O", "O", "Sn", "Sn", "Sn", "Sn", "Sn", "Sn", "Sn", "Sn", "Co", "Co", "Co", "Sn", "Sn", "Sn", "Sn", "Sn", "Sn", "Co", "Co", "Co", "Sn", "Sn", "Sn", "Sn", "Sn", "Sn", "Co", "Co", "Co", "Sn", "Sn", "Sn", "Sn", "Sn", "Sn", "Co", "Co", "Co", "Sn", "Sn", "Sn"], "cartesian_positions_angstrom": [[-1.919, -8.032, -16.83], [-4.963, -4.207, -16.826], [-4.968, -11.908, -16.682], [-6.924, -10.313, -16.63], [-3.899, -6.507, -16.612], [-0.789, -2.582, -16.508], [-1.985, -4.75, -15.971], [-4.897, -0.93, -16.006], [-4.899, -8.843, -15.945], [-2.378, -9.825, -14.49], [-5.296, -6.104, -14.405], [-2.401, -2.174, -14.317], [-5.446, -3.06, -13.983], [-2.277, -6.779, -13.95], [-1.506, -4.125, -10.975], [-4.528, -4.124, -10.96], [-7.577, -9.925, -10.958], [-4.547, -9.928, -10.966], [-7.579, -7.411, -10.941], [-4.547, -7.416, -10.947], [-4.528, -1.596, -10.935], [-1.505, -1.597, -10.924], [-6.059, -2.857, -10.757], [-3.028, -8.683, -10.708], [-3.016, -2.86, -10.719], [-6.06, -8.677, -10.694], [-4.542, -5.762, -10.078], [-1.505, -5.753, -10.071], [-7.579, -11.568, -10.069], [-4.543, -11.565, -10.069], [-6.061, -5.754, -9.015], [-3.025, -5.756, -9.012], [-3.023, -11.543, -9.011], [-6.062, -11.543, -9.006], [-6.062, -2.895, -8.839], [-3.029, -8.696, -8.811], [-3.023, -2.895, -8.818], [-6.066, -8.696, -8.802], [-1.499, -2.858, -7.812], [-4.549, -2.859, -7.814], [-4.545, -8.664, -7.787], [-7.588, -8.664, -7.789], [-6.067, -5.848, -7.06], [-3.03, -5.846, -7.06], [-6.066, -0.044, -7.06], [-3.028, -0.047, -7.059], [-7.587, -7.047, -6.944], [-1.506, -1.244, -6.954], [-4.548, -7.048, -6.943], [-4.548, -1.245, -6.955], [-1.509, -4.461, -6.866], [-4.551, -4.46, -6.866], [-4.549, -10.27, -6.859], [-7.59, -10.27, -6.859], [-3.034, -11.452, -5.036], [-6.073, -11.453, -5.038], [-6.073, -5.643, -5.035], [-3.034, -5.643, -5.036], [-3.038, -8.846, -4.931], [-6.076, -8.846, -4.931], [-6.076, -3.038, -4.931], [-3.038, -3.038, -4.931], [-7.596, -10.055, -4.864], [-4.557, -10.055, -4.864], [-4.557, -4.247, -4.864], [-1.519, -4.247, -4.864], [-6.076, -1.428, -4.054], [-3.038, -1.428, -4.054], [-6.076, -7.236, -4.054], [-3.038, -7.236, -4.054], [-4.557, -1.385, -3.02], [-1.519, -1.385, -3.02], [-4.557, -7.193, -3.02], [-7.596, -7.193, -3.02], [-7.596, -10.19, -2.931], [-4.557, -10.19, -2.931], [-4.557, -4.382, -2.931], [-1.519, -4.382, -2.931], [-6.076, -10.147, -1.897], [-3.038, -10.147, -1.897], [-3.038, -4.339, -1.897], [-6.076, -4.339, -1.897], [-4.557, -1.52, -1.087], [-1.519, -1.52, -1.087], [-4.557, -7.328, -1.087], [-7.596, -7.328, -1.087], [-3.038, -2.729, -1.02], [-6.076, -2.729, -1.02], [-3.038, -8.537, -1.02], [-6.076, -8.537, -1.02], [-3.038, -0.118, -0.913], [-6.076, -0.118, -0.913], [-3.038, -5.926, -0.913], [-6.076, -5.926, -0.913], [-4.557, -1.303, 0.913], [-1.519, -1.303, 0.913], [-4.557, -7.111, 0.913], [-7.596, -7.111, 0.913], [-7.596, -10.308, 1.02], [-4.557, -10.308, 1.02], [-4.557, -4.5, 1.02], [-1.519, -4.5, 1.02], [-6.076, -11.517, 1.087], [-3.038, -11.517, 1.087], [-3.038, -5.709, 1.087], [-6.076, -5.709, 1.087], [-4.557, -2.89, 1.897], [-1.519, -2.89, 1.897], [-4.557, -8.698, 1.897], [-7.596, -8.698, 1.897], [-3.038, -2.847, 2.931], [-6.076, -2.847, 2.931], [-3.038, -8.655, 2.931], [-6.076, -8.655, 2.931], [-3.038, -0.036, 3.02], [-6.076, -0.036, 3.02], [-3.038, -5.844, 3.02], [-6.076, -5.844, 3.02], [-4.557, -11.61, 4.054], [-7.596, -11.61, 4.054], [-1.519, -5.802, 4.054], [-4.557, -5.802, 4.054], [-3.038, -2.982, 4.864], [-6.076, -2.982, 4.864], [-3.038, -8.79, 4.864], [-6.076, -8.79, 4.864], [-1.519, -4.192, 4.931], [-4.557, -4.192, 4.931], [-7.596, -10.0, 4.931], [-4.557, -10.0, 4.931], [-1.518, -1.584, 5.037], [-4.556, -1.584, 5.037], [-7.595, -7.394, 5.035], [-4.556, -7.394, 5.035], [-6.075, -2.764, 6.861], [-3.037, -2.765, 6.861], [-6.076, -8.576, 6.865], [-3.036, -8.576, 6.866], [-3.036, -5.986, 6.941], [-6.075, -5.987, 6.939], [-6.073, -0.176, 6.955], [-3.037, -0.175, 6.953], [-4.556, -7.187, 7.057], [-7.594, -7.187, 7.058], [-1.517, -1.374, 7.061], [-4.555, -1.376, 7.062], [-6.074, -4.372, 7.789], [-3.036, -4.371, 7.792], [-3.033, -10.177, 7.812], [-6.077, -10.177, 7.811], [-1.515, -4.341, 8.809], [-4.556, -4.338, 8.808], [-4.556, -10.145, 8.825], [-7.592, -10.144, 8.834], [-4.555, -7.277, 9.007], [-1.517, -1.48, 9.014], [-7.592, -7.278, 9.011], [-4.552, -1.48, 9.017], [-3.037, -7.266, 10.069], [-6.073, -1.465, 10.072], [-6.072, -7.265, 10.069], [-3.033, -1.461, 10.08], [-4.553, -4.36, 10.706], [-1.517, -4.365, 10.707], [-4.552, -10.165, 10.729], [-7.594, -10.171, 10.745], [-3.037, -11.434, 10.947], [-6.071, -5.62, 10.948], [-6.069, -11.43, 10.956], [-3.038, -5.621, 10.944], [-3.041, -8.904, 10.954], [-3.032, -3.111, 10.952], [-6.066, -8.902, 10.96], [-6.074, -3.108, 10.964], [-1.259, -1.358, 13.918], [-7.34, -9.175, 13.933], [-4.274, -2.275, 14.279], [-4.283, -9.902, 14.383], [-7.362, -6.148, 14.46], [-3.8, -7.14, 15.928], [-6.837, -3.433, 15.991], [-3.928, 0.35, 15.894], [-2.792, -9.49, 16.527], [-2.749, -1.802, 16.519], [-5.839, -5.676, 16.6], [-3.874, -4.089, 16.673], [-0.832, -0.18, 16.768], [-6.896, -7.958, 16.808], [-4.804, -9.392, 18.225], [-4.796, -1.672, 18.22], [-1.811, -5.53, 18.247], [-2.797, -7.854, 18.73], [-2.787, -0.094, 18.695], [-5.834, -3.957, 18.661], [-7.839, -10.188, 18.931], [-1.774, -2.44, 18.924], [-4.827, -6.32, 18.943], [-6.838, -7.754, 20.45], [-0.787, -0.018, 20.461], [-3.834, -3.891, 20.446], [-2.833, -6.223, 20.806], [-5.876, -10.103, 20.813], [-5.884, -2.356, 20.808], [-3.8, -8.584, 21.138], [-3.831, -0.82, 21.156], [-6.872, -4.687, 21.134], [-7.858, -10.014, 22.659], [-1.773, -2.271, 22.688], [-4.803, -6.15, 22.651], [-5.828, -8.484, 22.877], [-5.833, -0.75, 22.949], [-2.799, -4.612, 22.931], [-4.841, -10.798, 23.357], [-4.788, -3.024, 23.381], [-7.846, -6.939, 23.357]]}}], "notes_on_the_results": {"notes": ["the valence edge is the highest level on the k-mesh, without spin–orbit coupling, so the gap and the hole barrier may be a little over this method's converged values"]}, "run_times": ["structure search with the learned potential PET-MAD, 5 runs (108 to 222 atoms): 543 to 1,184 s each on 16 vCPUs (AMD EPYC).", "r²SCAN relaxation, 4 runs (108 to 216 atoms): 130 to 1,473 s each on 16 vCPUs (AMD EPYC, Intel Xeon).", "r²SCAN single point (216 atoms): 852 s on 60 vCPUs (AMD EPYC).", "r²SCAN single point, 3 runs (108 to 215 atoms): 132 to 199 s each on 16 vCPUs (AMD EPYC)."]}